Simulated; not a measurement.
{"formula": "K2Ba3Br8", "space_group": "Cmmm", "property": "relaxed structure and formation energy", "method": {"name": "r²SCAN+rVV10", "program": "dft"}, "notes": ["A learned potential took the relaxation's first steps, and DFT finished it. No distortion of lower symmetry was looked for, except any that an order of spins or orbitals brings, so the crystal may be unstable against one.", "The hull is built from a list of measured and predicted phases of these elements, in the same method. Most of those were relaxed by a learned potential and then loosely by DFT, which in a few left the potential's cell as it was.", "A label such as Ba1 counts that element's sites, in the structure's order.", "The formation energy is relative to bcc K, bcc Ba and solid Br₂.", "Our list of phases has no other structure of this formula, so none was compared.", "The gap of a halide in r²SCAN+rVV10 is typically 25 to 35% too narrow, by our tests."], "structure": {"cell": {"a": 11.346, "b": 15.695, "c": 5.451}, "sites": [["K", "4i", 0, 0.2642, 0], ["Ba", "2a", 0, 0, 0], ["Ba", "4h", 0.2813, 0, 0.5], ["Br", "4j", 0, 0.1156, 0.5], ["Br", "4j", 0, 0.3744, 0.5], ["Br", "8p", 0.2373, 0.1195, 0]], "relaxed_in": "r²SCAN+rVV10", "before_relaxation": {"source": "a calculated one from the Alexandria database", "space_group": "Cmmm", "cell": {"a": 11.776, "b": 16.294, "c": 5.487}, "sites": [["K", "4i", 0, 0.2652, 0], ["Ba", "2a", 0, 0, 0], ["Ba", "4h", 0.2852, 0, 0.5], ["Br", "4j", 0, 0.1131, 0.5], ["Br", "4j", 0, 0.3778, 0.5], ["Br", "8p", 0.2345, 0.1158, 0]]}}, "values": {"formation_energy_eV_per_atom": -2.286, "energy_above_hull_meV_per_atom": 93, "cohesive_energy_eV_per_atom": 3.85, "band_gap_eV": 4.43, "gap_is_direct": false, "least_direct_gap_eV": 4.45, "density_g_per_cm3": 3.86, "volume_Å3_per_atom": 37.34, "magnetic_order": "none", "dimensions_of_bonding": 3, "is_polar": false, "nearest_neighbours_Å": {"Ba–Br": 3.17, "K–Br": 3.23}, "neighbours": {"K": "8 Br at 3.23 to 3.59 Å [KBr₈ cube]", "Ba1": "8 Br (4 at 3.27 and 4 at 3.28 Å) [BaBr₈ cube]", "Ba2": "8 Br (2 at 3.17, 4 at 3.35 and 2 at 3.67 Å) [BaBr₈ cube]", "Br1": "4 Ba (2 at 3.27 and 2 at 3.67 Å) and 2 K at 3.59 Å", "Br2": "2 Ba at 3.17 Å and 2 K at 3.23 Å", "Br3": "3 Ba (1 at 3.28 and 2 at 3.35 Å) and 2 K at 3.49 and 3.52 Å"}, "lowest_mixture_of_other_formulas": [{"formula": "BaBr2", "space_group": "Pnma", "share_of_atoms": 0.692, "formation_energy_eV_per_atom": -2.556, "structure_is_from": "the Materials Project"}, {"formula": "KBr", "space_group": "Fm-3m", "share_of_atoms": 0.308, "formation_energy_eV_per_atom": -1.979, "structure_is_from": "the Materials Project"}], "energy_above_that_mixture_meV_per_atom": 93}, "notes_on_the_results": {"notes": ["Through its 8 Br, Ba1 shares faces with 4 Ba, and edges with 2 Ba. Through its 8 Br, Ba2 shares faces with 2 Ba, and edges with 4 Ba. That count leaves out K.", "No moments survive from a start with parallel spins.", "The band gap is indirect, from Γ to the zone-boundary point k = (0, 1, 0). The least direct gap lies at Γ. Here k is in the reciprocal axes of the conventional cell."], "on_the_method": {"known_error": "On compounds with a large volume per atom in our tests, it missed measured formation enthalpies by 0.06 eV per atom and volumes by 1.7% on average. Its competing phases and elements may have used any of our builds. Put on one zero, their energies agreed within 0.13 meV per atom in nine of ten, but about one magnetic run in fifty ended in another state."}}, "run_times": {"relaxation_and_ground_state": ["The learned potential PET-MAD, first guess at the structure, which DFT may not use (13 atoms): 9 s on 4 vCPUs (Intel Xeon).", "r²SCAN+rVV10 single point (13 atoms, 24 k-points, spin-polarised): 18 s on 4 vCPUs (Intel Xeon).", "r²SCAN+rVV10 relaxation, 2 runs (13 atoms): 12 s (24 k-points, 7 steps) and 14 s (105 k-points, 2 steps) on 16 vCPUs (Intel Xeon).", "r²SCAN+rVV10 single point with band energies (13 atoms, 24 k-points, bands at 49 k-points): 12 s on 16 vCPUs (Intel Xeon).", "r²SCAN+rVV10 single point with band energies (13 atoms, 24 k-points, bands at 8 k-points): 21 s on 4 vCPUs (Intel Xeon).", "Together these used 13 vCPU-minutes."]}}